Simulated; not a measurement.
{"formula": "Sr8Al7", "space_group": "P2_13", "property": "surface energy and work function", "of": {"face": "(1 1 0)", "termination": "Sr (out of SrAl), with Sr at 0.16 Å, Al (out of SrAl) at 0.39 Å and Sr at 0.63 Å beneath it as cut"}, "method": {"name": "r²SCAN on a slab", "program": "dft", "known_error": "In our r²SCAN tests on four faces of Fe and Ni, work functions were 0.25 to 1.0 eV too low, and Fe's mean surface energy matched measurement; other magnets' are untested."}, "notes": ["The slab was started in the crystal's magnetic order, and no other was tried at the face.", "The surface stress is rough: in our test on one face of a metal, it went from 0.8 to 1.9 N/m with the mesh and the thickness.", "The cut isn't flat, but goes round some atoms.", "The cut breaks 14.8 Sr–Al (3.34 to 3.60 Å) and 10.4 Sr–Sr (4.08 to 4.27 Å) bonds per nm², for the two new faces together.", "The slab is bare and stoichiometric. A learned potential (PET-OMat) chose its cut and starting positions, from which r²SCAN relaxed it. A reconstruction may have been missed, and no other thickness was tried."], "caution": "The crystal's structure or ground state is in some doubt; see the notes after the results.", "structure": {"cell": {"a": 12.759}, "sites": [["Sr", "4a", 0.065, 0.065, 0.065], ["Sr", "4a", 0.4366, 0.4366, 0.4366], ["Sr", "12b", 0.0467, 0.7719, 0.6877], ["Sr", "12b", 0.051, 0.7554, 0.1919], ["Al", "4a", 0.8193, 0.8193, 0.8193], ["Al", "12b", 0.0004, 0.3314, 0.0629], ["Al", "12b", 0.0052, 0.3263, 0.5583]], "relaxed_in": "r²SCAN", "starting_structure": "a calculated one from the Materials Project", "slab": {"atoms": 120, "thickness_A": 18.0, "surface_cell": {"a": 12.76, "b": 18.04, "gamma": 90.0}}}, "values": {"surface_energy_J_per_m2": 0.67, "work_function_eV": 2.82, "tensile_surface_stress_averaged_over_directions_N_per_m": 0.2, "outer_atoms_move_out_from_slab_middle_A": {"Sr": -0.16}}, "ground_state": {"method": "r²SCAN", "program": "dft", "energy_above_hull_meV_per_atom": 0, "magnetic_order": "ferromagnetic", "kind_of_order_is_decided_in_this_method": false}, "notes_on_the_results": {"notes": ["Another cut of this face gives 0.65 J/m².", "The remaining notes are on the crystal's structure and ground state.", "The magnetic order is undecided, since a rougher run with opposed spins, which are slight within the atomic spheres, ended near or below parallel spins and wasn't followed up. DFT often gives a metal weak moments that the real one lacks, so this one's may not be real."]}, "run_times": {"this_property": ["The learned potential PET-OMat, first guess at the structure, which DFT may not use (60 atoms): 13 s on 4 vCPUs (AMD EPYC).", "The learned potential PET-OMat, screening and relaxations of candidate slabs, 6 runs: from 9 s (at most 96 atoms) to 4.7 min (at most 200 atoms, 6 faces) on 16 vCPUs, summing to 10 min.", "r²SCAN relaxation in a fixed cell, 3 runs (spin-polarised, cell with vacuum): from 4.2 min (120 atoms, 4 k-points, 4 steps) to 9.2 min (60 atoms, 9 k-points, 5 steps) on 16 vCPUs, summing to 19 min.", "r²SCAN relaxation in a fixed cell, 2 runs (120 atoms, 6 k-points, spin-polarised, cell with vacuum): 3.9 min (5 steps) and 9.8 min (6 steps) on 32 vCPUs.", "r²SCAN single point, 7 runs (spin-polarised): from 2.9 min (60 atoms, 25 k-points, cell with vacuum) to 31 min (120 atoms, 15 k-points, cell with vacuum) on 16 vCPUs, summing to 67 min.", "r²SCAN single point (120 atoms, 15 k-points, spin-polarised, cell with vacuum): 8.7 min on 32 vCPUs (Intel Xeon).", "Together these used 38 vCPU-hours.", "These runs were for 5 cuts of its faces together."]}}